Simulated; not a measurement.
{"formula": "Pd4In3Ga4", "space_group": "Immm", "property": "electric field gradients and quadrupole couplings", "method": {"name": "r²SCAN", "program": "our DFT code", "known_error": "In our tests on 74 crystals, 83 quadrupole couplings of various elements lay typically 10% from the measured ones, and within 25% four times in five, though small ones can be far off."}, "notes": ["The gradients are for atoms at rest. Vzz is the tensor's principal value of largest size. A coupling is the size of eQVzz/h, for the isotope's tabulated quadrupole moment Q (Stone, IAEA, INDC(NDS)-0833, 2021). A site's number counts its element's sites in the structure's order.", "Spin–orbit coupling is left out, which can move the gradients at and beside In. In our tests it moved some heavy elements' by next to nothing, and Bi's in Bi₂Se₃ by over half."], "caution": "Some of these results are doubtful; see the notes after them.", "values": {"sites": {"Pd1": {"Vzz_1e21_V_per_m2": 2.04, "asymmetry": 0.37, "isotope": "105Pd", "quadrupole_coupling_size_MHz": 32.6, "highest_NQR_line_MHz": 9.53}, "Pd2": {"Vzz_1e21_V_per_m2": -4.5, "asymmetry": 0.06, "isotope": "105Pd", "quadrupole_coupling_size_MHz": 71.9, "highest_NQR_line_MHz": 21.5}, "In1": {"Vzz_1e21_V_per_m2": 23.4, "asymmetry": 0.43, "isotope": "115In", "quadrupole_coupling_size_MHz": 436, "highest_NQR_line_MHz": 71.6}, "In2": {"Vzz_1e21_V_per_m2": -8.85, "asymmetry": 0.02, "isotope": "115In", "quadrupole_coupling_size_MHz": 165, "highest_NQR_line_MHz": 27.5}, "Ga": {"Vzz_1e21_V_per_m2": -5.86, "asymmetry": 0.14, "Vzz_axis": "at 39° to its shortest bond (to Pd)", "isotope": "69Ga", "quadrupole_coupling_size_MHz": 24.2, "highest_NQR_line_MHz": 12.2}}}, "structure": {"cell": {"a": 3.193, "b": 8.313, "c": 14.722}, "sites": [["Pd", "4g", 0, 0.2316, 0], ["Pd", "4i", 0, 0, 0.2483], ["In", "2c", 0.5, 0.5, 0], ["In", "4j", 0.5, 0, 0.0982], ["Ga", "8l", 0, 0.302, 0.1731]], "relaxed_in": "r²SCAN", "starting_structure": "a calculated one from the Alexandria database"}, "ground_state": {"method": "r²SCAN", "program": "our DFT code", "energy_above_hull_meV_per_atom": 111, "magnetic_order": "none"}, "notes_on_the_results": {"notes": ["Among the atoms of Ga, Vzz lies along 2 different directions.", "By Löwdin's projections, Ga's p orbital along the axis of Vzz holds 0.75 electrons, and the two across it 0.62 each on average. These counts move charge from anions to cations, so they compare only between sites with like neighbours, and to about 0.03 electron. In our tests an imbalance of under 0.2 electron followed the gradient poorly.", "The gradient at Pd1 and Pd2 is what is left of large parts that cancel. In our repeats of gradients over 0.3 × 10²¹ V/m² that passed our other checks, our DFT code's and VASP's sizes differed by over a quarter at 3 of 36 sites of Pd and 12 of 55 of Pt.", "At Pd1, Pd2, In1 and In2, a coarser mesh of k-points may change the gradient by up to a quarter, or by 0.04 × 10²¹ V/m² where it is small."]}, "run_times": {"this_property": ["Our DFT code, r²SCAN single point with electric field gradients (11 atoms, 1,080 k-points): 37 s on 16 vCPUs (AMD EPYC).", "Our DFT code, r²SCAN single point with electric field gradients (11 atoms, 480 k-points): 23 s on 4 vCPUs (AMD EPYC).", "Our DFT code, r²SCAN single point (11 atoms, 480 k-points): 59 s on 4 vCPUs (Intel Xeon).", "Together these used 15 vCPU-minutes."]}}